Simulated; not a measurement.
{"formula": "CrTe5", "space_group": "P2/m", "property": "Bader charges", "method": {"name": "r²SCAN+rVV10, with Bader's analysis of the density", "program": "our DFT code", "known_error": "In our tests on over 100 crystals, our DFT code's and VASP's mean charges of an element differed by 0.01 e in the median, and by about 0.3 e at most, in perchlorates, where our DFT code's match a calculation with all the electrons."}, "notes": ["Sites are numbered by element in the order of the structure's list, and are given only where an element's atoms differ by 0.05 e or more.", "A Bader charge is not an oxidation state: in a salt it's usually smaller, and in an alloy it also counts how the atoms share the space.", "Our own script averages the atoms' charges, and gives any maximum of the density on a bond between two like atoms of a non-metal or metalloid to those atoms.", "Electrons between the atoms, as in an electride, count as an atom's unless the density has a maximum there.", "The values leave out spin–orbit coupling.", "The remaining notes are on the crystal's structure and ground state.", "r²SCAN+rVV10 can give a metal moments that are too large, or that the real one lacks, and can choose the wrong order."], "caution": "The crystal's structure or ground state is in some doubt; see the notes after the results.", "structure": {"cell": {"a": 5.878, "b": 4.054, "c": 7.363, "beta": 93.38}, "sites": [["Cr", "1a", 0, 0, 0], ["Te", "1f", 0, 0.5, 0.5], ["Te", "2m", 0.2769, 0, 0.3084], ["Te", "2n", 0.2667, 0.5, 0.8703]], "relaxed_in": "r²SCAN+rVV10", "starting_structure": "a calculated one from the Alexandria database"}, "values": {"mean_charges_e": {"Cr": 0.97, "Te": -0.19}, "charges_of_unlike_sites_e": {"Te1": 0.3, "Te2": -0.29, "Te3": -0.35}, "mean_basin_volumes_Å3": {"Cr": 12.5, "Te": 32.5}}, "ground_state": {"method": "r²SCAN+rVV10", "program": "our DFT code", "energy_above_hull_meV_per_atom": 50, "magnetic_order": "antiferromagnetic"}, "notes_on_the_results": {"notes": ["The remaining notes are on the crystal's structure and ground state.", "In its magnetic order, a distortion shifts atoms by up to 0.01 Å, which is averaged out in the structure that is given."]}, "run_times": {"this_property": ["Our DFT code, r²SCAN+rVV10 single point with Bader charges (24 atoms, 126 k-points, spin-polarised): 1.9 min on 16 vCPUs (AMD EPYC)."]}}